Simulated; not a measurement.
{"formula": "NiMnP2O7", "space_group": "C2", "property": "dielectric response", "method": {"name": "r²SCAN+U (U = 2.4 eV on Ni and 1.7 eV on Mn) finite displacements for the vibrations and the Born charges, by forces and Berry phases, and HSE06 perturbation theory for the electronic permittivity, at 0 K, in its magnetic order", "program": "dft", "known_error": "In our tests of this method on magnetic insulators in which HSE06 gave a value, most of them with a U, the electronic permittivity was typically 5% from the measured one (12 crystals, whose mean errors reached 10%), and the static one typically 7% (15, many measured at room temperature, whose mean errors reached 21%)."}, "notes": ["Perturbation theory here doesn't take r²SCAN with spin, so the electronic permittivity is HSE06's, on the same structure.", "The indices and the reflectance, at normal incidence, hold well below the gap and above the vibrations, and the polarisability is by Clausius and Mossotti's relation. A single permittivity is a mean over directions, and the single index and the reflectance follow from the mean electronic permittivity. The principal indices are listed lowest first, and the birefringence is their spread.", "Tensors have x along a and y in the plane of a and b, and a Born tensor is that of the atom at its site's listed position, with a row for each direction of the field. An element's sites are numbered in the structure's order.", "The listed frequencies are harmonic, at Γ and transverse, with each degenerate set given once. Stability away from Γ wasn't calculated.", "The static permittivity is for a cell that keeps its shape, so it leaves out any part from a piezoelectric strain.", "The remaining notes are on the crystal's structure and ground state.", "In our tests on oxides, the gap in r²SCAN with a U missed measured ones by 0.5 eV on average, and was about as often too wide as too narrow.", "r²SCAN+U can choose the wrong magnetic order, or give one to a crystal that really has none."], "structure": {"cell": {"a": 6.536, "b": 8.378, "c": 4.507, "beta": 102.61}, "sites": [["Ni", "2a", 0, 0, 0], ["Mn", "2a", 0, 0.3781, 0], ["P", "4c", 0.2157, 0.6757, 0.4094], ["O", "2b", 0, 0.6331, 0.5], ["O", "4c", 0.1265, 0.1837, 0.2872], ["O", "4c", 0.2023, 0.8316, 0.2365], ["O", "4c", 0.2461, 0.5313, 0.2155]], "relaxed_in": "r²SCAN+U (U = 2.4 eV on Ni and 1.7 eV on Mn)", "starting_structure": "a calculated one from the Materials Project"}, "values": {"static_permittivity": 9.78, "electronic_permittivity": 3.01, "ionic_permittivity": 6.77, "refractive_index": 1.74, "principal_refractive_indices": [1.725, 1.736, 1.747], "birefringence": 0.022, "reflectance_below_the_gap": 0.072, "electronic_polarisability_Å3_per_formula_unit": 11.5, "static_permittivity_tensor": [[12.4, 0, -4.1], [0, 6.78, 0], [-4.1, 0, 10.2]], "electronic_permittivity_tensor": [[3.04, 0, 0.03], [0, 3.01, 0], [0.03, 0, 2.99]], "born_charges_e": [{"site": "Ni", "mean": 2.3, "tensor": [[2.34, 0, 0.03], [0, 2.37, 0], [0.04, 0, 2.21]]}, {"site": "Mn", "mean": 2.48, "tensor": [[2.49, 0, 0.16], [0, 2.61, 0], [0.2, 0, 2.34]]}, {"site": "P", "mean": 3.92, "tensor": [[4.11, 0.24, -0.05], [-0.01, 3.67, 0], [-0.11, 0.01, 3.97]]}, {"site": "O1", "mean": -2.04, "tensor": [[-3.76, 0, 0.8], [0, -1.09, 0], [0.73, 0, -1.28]]}, {"site": "O2", "mean": -1.8, "tensor": [[-1.57, 0.05, -0.69], [-0.02, -1.47, 0.01], [-0.6, 0.03, -2.35]]}, {"site": "O3", "mean": -1.72, "tensor": [[-1.42, 0.03, 0.02], [0.08, -2.17, 0.69], [0.04, 0.73, -1.58]]}, {"site": "O4", "mean": -1.76, "tensor": [[-1.65, 0.14, 0.24], [0.04, -1.98, -0.67], [0.18, -0.73, -1.67]]}], "infrared_active_frequencies_cm-1": [84, 142, 146, 169, 179, 212, 215, 215, 272, 293, 318, 355, 366, 391, 420, 425, 510, 513, 522, 528, 566, 575, 713, 929, 1024, 1063, 1074, 1077, 1103, 1120], "permittivity_that_each_adds": [2.66, 0.23, 0.02, 0.38, 0.2, 0.05, 0.48, 0.11, 0.69, 0.0, 0.35, 0.02, 0.01, 0.0, 0.03, 0.12, 0.01, 0.28, 0.0, 0.16, 0.13, 0.09, 0.01, 0.17, 0.05, 0.22, 0.07, 0.09, 0.1, 0.03], "other_optical_frequencies_cm-1": [], "highest_polar_longitudinal_frequency_cm-1": 1219}, "ground_state": {"method": "r²SCAN+U", "program": "dft", "energy_above_hull_meV_per_atom": 0, "magnetic_order": "antiferromagnetic"}, "notes_on_the_results": {"notes": ["Of the 6.77 that the ions add to the mean permittivity, 2.66 comes from the vibration at 84 cm⁻¹ (kinetic energy 76% Mn and 15% O) and 0.69 from that at 272 cm⁻¹ (42% Ni, 38% O and 12% Mn). The polar vibrations' mean frequency, weighted by what each adds and taken over inverse squares, is 124 cm⁻¹.", "The lowest optical vibration's kinetic energy is 76% Mn and 15% O, and the highest one's 59% O and 41% P.", "For comparison, the crystal was relaxed again and calculated wholly in PBEsol, with a U of 3.9 eV on Mn and 6.2 eV on Ni. Its volume there is 0.2% larger. Its gap on the k-mesh is then 3.56 eV. That gives a mean electronic permittivity of 3.30 and a static one of 10.4, with the lowest vibration at 83 cm⁻¹. That relaxation, and any run in PBEsol with phonons or Berry phases, count in this record's times, but not in its values."]}, "run_times": {"this_property": ["r²SCAN+U finite-difference Γ-point phonons with their ground state (22 atoms, 40 k-points, spin-polarised): 17 s on one H100 GPU.", "r²SCAN+U single point with Berry-phase polarisation, 34 runs (22 atoms, 60 k-points, spin-polarised): 17 s to 4.3 min each on 4 vCPUs, summing to 42 min.", "HSE06 single point (22 atoms, 12 k-points, spin-polarised): 20 s on 16 vCPUs (AMD EPYC).", "HSE06 DFPT permittivity and Born charges with their ground state (22 atoms, 12 k-points, further k-points of its own for the field's response, spin-polarised): 4.8 min on 16 vCPUs (AMD EPYC).", "PBEsol+U single point (22 atoms, 40 k-points, spin-polarised): 21 s on 4 vCPUs (AMD EPYC).", "PBEsol+U single point (22 atoms, 144 k-points, spin-polarised): 19 s on 16 vCPUs (AMD EPYC).", "PBEsol+U relaxation (22 atoms, 40 k-points, spin-polarised, 6 steps): 16 s on 16 vCPUs (AMD EPYC).", "PBEsol+U single point with band energies, 3 runs (22 atoms, 144 k-points, spin-polarised): from 25 s (bands at 20 k-points) to 35 s (bands at 110 k-points) on 16 vCPUs (AMD EPYC), summing to 86 s.", "PBEsol+U DFPT Γ-point phonons, permittivity and Born charges with their ground state (22 atoms, 40 k-points, further k-points of its own for the field's response, spin-polarised): 7.2 min on 4 vCPUs (Intel Xeon Platinum 8488C).", "Together these used 5.2 vCPU-hours and 17 s of an H100."]}}